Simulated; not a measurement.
{"formula": "C12H13N7O3", "space_group": "P-1", "property": "band gap", "method": {"name": "HSE06, without phonons or spin–orbit coupling, but for the values that name the coupling", "program": "dft", "known_error": ""}, "notes": ["HSE06's band edges were sought on its k-mesh, at points where the ground state's bands lie at or near their edges, and where its own levels pointed to a narrower gap. So a place that symmetry doesn't fix is usually taken from those bands, and is only rough.", "Coordinates of k are in the reciprocal axes of the conventional cell."], "values": {"band_gap_eV": 3.37, "gap_type": "indirect, but nearly direct", "valence_top_at": "zone-boundary point k = (0.5, 0.5, 0.5)", "conduction_bottom_at": "zone-boundary point k = (0.5, 0.5, 0)", "least_direct_gap_eV": 3.39, "least_direct_gap_at": "near k = (0.44, 0.5, −0.28)", "band_gap_with_spin_orbit_eV": 3.37}, "structure": {"cell": {"a": 7.256, "b": 7.526, "c": 12.583, "alpha": 85.77, "beta": 74.82, "gamma": 70.53}, "sites": [["C", "2i", 0.0286, 0.1042, 0.1366], ["C", "2i", 0.0372, 0.6468, 0.725], ["C", "2i", 0.0462, 0.1638, 0.2433], ["C", "2i", 0.0687, 0.2818, 0.4317], ["C", "2i", 0.152, 0.0921, 0.4004], ["C", "2i", 0.2675, 0.1335, 0.6742], ["C", "2i", 0.3029, 0.4567, 0.0658], ["C", "2i", 0.4264, 0.5448, 0.3651], ["C", "2i", 0.4289, 0.3767, 0.2029], ["C", "2i", 0.4165, 0.9665, 0.8231], ["C", "2i", 0.4213, 0.7954, 0.6589], ["C", "2i", 0.4784, 0.2134, 0.1428], ["H", "2i", 0.0788, 0.3295, 0.5088], ["H", "2i", 0.1129, 0.5442, 0.7781], ["H", "2i", 0.1048, 0.8734, 0.0389], ["H", "2i", 0.1271, 0.1274, 0.6611], ["H", "2i", 0.1938, 0.8298, 0.1581], ["H", "2i", 0.2288, -0.0122, 0.4526], ["H", "2i", 0.2244, 0.5382, 0.007], ["H", "2i", 0.2346, 0.2458, 0.7324], ["H", "2i", 0.3103, 0.5429, 0.44], ["H", "2i", 0.3647, 0.1561, 0.5959], ["H", "2i", 0.3703, 0.6659, 0.3157], ["H", "2i", 0.4002, 0.1892, -0.01], ["H", "2i", 0.4425, 0.4487, 0.6108], ["O", "2i", 0.0707, 0.7774, 0.9189], ["O", "2i", 0.3689, 0.1189, 0.871], ["O", "2i", 0.3816, 0.8043, 0.5693], ["N", "2i", 0.0264, 0.5869, 0.6306], ["N", "2i", 0.1221, 0.924, 0.108], ["N", "2i", 0.1408, 0.0326, 0.3059], ["N", "2i", 0.3204, 0.5283, 0.1554], ["N", "2i", 0.37, 0.9575, 0.7224], ["N", "2i", 0.3946, 0.2695, 0.0547], ["N", "2i", 0.4826, 0.3744, 0.2993]], "relaxed_in": "r²SCAN+rVV10", "starting_structure": "a measured one from the Crystallography Open Database"}, "ground_state": {"method": "r²SCAN+rVV10", "program": "dft", "energy_above_hull_meV_per_atom": 174, "band_gap_eV": 2.5, "magnetic_order": "none"}, "notes_on_the_results": {"notes": ["At their nearest, the two edges' k-points lie 0.26 Å⁻¹ apart.", "Spin–orbit coupling doesn't change the gap in r²SCAN on this structure, and so is taken not to change HSE06's.", "The remaining notes are on the crystal's structure and ground state.", "Its volume ends 6% smaller than in the measured structure from which it began. The calculation leaves out thermal and zero-point expansion."]}, "run_times": {"this_property": ["HSE06 single point with band energies (70 atoms, 18 k-points, bands at 7 k-points): 70 s on 32 vCPUs (Intel Xeon).", "r²SCAN single point, 2 runs (70 atoms): 15 s (18 k-points) and 34 s (75 k-points) on 16 vCPUs (Intel Xeon).", "r²SCAN single point with band energies, 2 runs (70 atoms, 18 k-points): 31 s (bands at 29 k-points) and 41 s (bands at 90 k-points) on 16 vCPUs (Intel Xeon).", "r²SCAN+SOC single point with band energies (70 atoms, 18 k-points, with a search for the band edges over many further k-points): 44 s on 16 vCPUs (Intel Xeon).", "Together these used 81 vCPU-minutes.", "Of these, the runs added for a study of the band edges with spin–orbit coupling (methods run: r²SCAN, r²SCAN+SOC) used 44 vCPU-minutes.", "A calculation may also rest on runs that weren't added for it."]}}